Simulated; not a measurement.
{"formula": "Hg2CdS3", "space_group": "Cmc2_1", "property": "Raman spectrum", "method": {"name": "harmonic modes at Γ, from force constants by displacements in r²SCAN+rVV10, and Born charges and Raman tensors by perturbation theory in r²SCAN, with Placzek's formula for a powder's areas at 532 nm and 300 K, off resonance", "program": "The DFT code, with our own scripts for the modes, their symmetries and their areas", "known_error": "In our tests on 40 insulators, half of 110 measured Raman lines were met within 1.4%, and nine in ten within 7%."}, "notes": ["Strongest means of largest area. Widths aren't calculated, and a narrow line may stand taller.", "Only a few kinds of bond are examined in naming a mode's motion, so it may also stretch others.", "Polar modes are given at their transverse frequencies, with only the Raman area that is scattered within about 15 cm⁻¹ of those. Their longitudinal and oblique waves scatter at other frequencies, and are left out of the lines, the total and the shares.", "Stability away from Γ wasn't calculated.", "The values leave out spin–orbit coupling."], "caution": "Some of these results are doubtful; see the notes after them.", "structure": {"cell": {"a": 12.475, "b": 7.204, "c": 6.789}, "sites": [["Hg", "8b", 0.1667, 0.1674, 0], ["Cd", "4a", 0, 0.3338, 0.4987], ["S", "4a", 0, 0.3359, 0.1254], ["S", "8b", 0.1655, 0.1673, 0.6227]], "relaxed_in": "r²SCAN+rVV10", "starting_structure": "a calculated one from the Alexandria database"}, "values": {"lines_allowed_by_symmetry": 33, "strongest_line_cm-1": null, "strongest_line_percent_of_area": null, "strongest_line_efficiency_1e-9_per_cm_per_sr": null, "total_efficiency_1e-9_per_cm_per_sr": null, "lines": [{"frequency_cm-1": 22, "symmetry": "A1", "area_percent_of_strongest": null, "kinetic_energy_and_motion": "Hg 86%"}, {"frequency_cm-1": 23, "symmetry": "A2", "area_percent_of_strongest": null, "kinetic_energy_and_motion": "Hg 85%"}, {"frequency_cm-1": 31, "symmetry": "B1", "area_percent_of_strongest": null, "kinetic_energy_and_motion": "Hg 95%"}, {"frequency_cm-1": 32, "symmetry": "A2", "area_percent_of_strongest": null, "kinetic_energy_and_motion": "Hg 95%"}, {"frequency_cm-1": 39, "symmetry": "A1", "area_percent_of_strongest": null, "kinetic_energy_and_motion": "Hg 70%, Cd 23%"}, {"frequency_cm-1": 40, "symmetry": "B2", "area_percent_of_strongest": null, "kinetic_energy_and_motion": "Hg 79%"}, {"frequency_cm-1": 41, "symmetry": "B1", "area_percent_of_strongest": null, "kinetic_energy_and_motion": "Hg 68%, Cd 26%"}, {"frequency_cm-1": 45, "symmetry": "A2", "area_percent_of_strongest": null, "kinetic_energy_and_motion": "Hg 57%, Cd 34%"}, {"frequency_cm-1": 48, "symmetry": "B2", "area_percent_of_strongest": null, "kinetic_energy_and_motion": "Hg 49%, Cd 42%"}, {"frequency_cm-1": 51, "symmetry": "A1", "area_percent_of_strongest": null, "kinetic_energy_and_motion": "Cd 68%, Hg 21%"}, {"frequency_cm-1": 97, "symmetry": "B2", "area_percent_of_strongest": null, "kinetic_energy_and_motion": "Hg 68%, Cd 28%"}, {"frequency_cm-1": 101, "symmetry": "B1", "area_percent_of_strongest": null, "kinetic_energy_and_motion": "Hg 58%, Cd 38%"}, {"frequency_cm-1": 102, "symmetry": "A2", "area_percent_of_strongest": null, "kinetic_energy_and_motion": "Hg 51%, Cd 45%"}, {"frequency_cm-1": 106, "symmetry": "A1", "area_percent_of_strongest": null, "kinetic_energy_and_motion": "Cd 54%, Hg 41%"}, {"frequency_cm-1": 115, "symmetry": "B2", "area_percent_of_strongest": null, "kinetic_energy_and_motion": "Cd 70%, Hg 25%"}, {"frequency_cm-1": 189, "symmetry": "A1", "area_percent_of_strongest": null, "kinetic_energy_and_motion": "S 83%; stretches Hg–S"}, {"frequency_cm-1": 197, "symmetry": "B2", "area_percent_of_strongest": null, "kinetic_energy_and_motion": "S 82%; stretches Hg–S"}, {"frequency_cm-1": 199, "symmetry": "B1", "area_percent_of_strongest": null, "kinetic_energy_and_motion": "S 82%; stretches Hg–S"}, {"frequency_cm-1": 224, "symmetry": "A2", "area_percent_of_strongest": null, "kinetic_energy_and_motion": "S 90%; stretches Hg–S"}, {"frequency_cm-1": 226, "symmetry": "A1", "area_percent_of_strongest": null, "kinetic_energy_and_motion": "S 88%; stretches Hg–S"}, {"frequency_cm-1": 253, "symmetry": "A2", "area_percent_of_strongest": null, "kinetic_energy_and_motion": "S 96%; stretches Hg–S"}, {"frequency_cm-1": 254, "symmetry": "B1", "area_percent_of_strongest": null, "kinetic_energy_and_motion": "S 95%; stretches Hg–S"}, {"frequency_cm-1": 261, "symmetry": "B2", "area_percent_of_strongest": null, "kinetic_energy_and_motion": "S 95%; stretches Hg–S"}, {"frequency_cm-1": 265, "symmetry": "A1", "area_percent_of_strongest": null, "kinetic_energy_and_motion": "S 95%; stretches Cd–S and Hg–S"}, {"frequency_cm-1": 268, "symmetry": "A2", "area_percent_of_strongest": null, "kinetic_energy_and_motion": "S 91%; stretches Hg–S and Cd–S"}, {"frequency_cm-1": 269, "symmetry": "B2", "area_percent_of_strongest": null, "kinetic_energy_and_motion": "S 91%; stretches Cd–S"}, {"frequency_cm-1": 269, "symmetry": "B1", "area_percent_of_strongest": null, "kinetic_energy_and_motion": "S 98%; stretches Hg–S"}, {"frequency_cm-1": 270, "symmetry": "A2", "area_percent_of_strongest": null, "kinetic_energy_and_motion": "S 97%; stretches Hg–S"}, {"frequency_cm-1": 279, "symmetry": "B2", "area_percent_of_strongest": null, "kinetic_energy_and_motion": "S 94%; stretches Cd–S"}, {"frequency_cm-1": 281, "symmetry": "A1", "area_percent_of_strongest": null, "kinetic_energy_and_motion": "S 93%; stretches Cd–S"}, {"frequency_cm-1": 295, "symmetry": "A1", "area_percent_of_strongest": null, "kinetic_energy_and_motion": "S 93%; stretches Hg–S and Cd–S"}, {"frequency_cm-1": 295, "symmetry": "B1", "area_percent_of_strongest": null, "kinetic_energy_and_motion": "S 94%; stretches Hg–S and Cd–S"}, {"frequency_cm-1": 295, "symmetry": "B2", "area_percent_of_strongest": null, "kinetic_energy_and_motion": "S 98%; stretches Hg–S and Cd–S"}], "optical_modes_by_where_symmetry_allows_them": {"Raman": "8A2", "Raman and infrared": "9A1 + 7B1 + 9B2"}, "mean_electronic_permittivity": 7.96}, "ground_state": {"method": "r²SCAN+rVV10", "program": "dft", "energy_above_hull_meV_per_atom": 32, "magnetic_order": "none"}, "notes_on_the_results": {"notes": ["In r²SCAN+rVV10 the least direct gap is only 0.41 eV, under our limit of 0.7 eV, below which a response of third order depends strongly on the gap, and may not be converged. So the lines' areas are unsettled, and nothing that rests on them counts as a value.", "Its lines under 50 cm⁻¹ aren't counted among the strongest, in the shares or in the efficiencies. They lie close to the laser's own line, and their areas go nearly as the inverse square of an unsure frequency. As calculated, and in percent of the strongest line above 50 cm⁻¹, those areas are 120 at 22, 100 at 23, 3 at 31, under 1 at 32, 42 at 39, 14 at 40, 16 at 41, 2 at 45 and 5 at 48 cm⁻¹.", "By the unsettled areas, the line of largest area above 50 cm⁻¹, at 189 cm⁻¹ and of symmetry A1, has an efficiency of 1528 × 10⁻⁹ per cm and steradian, and 33% of the area of all the transverse lines above 50 cm⁻¹. Together, they have 4600 × 10⁻⁹ per cm and steradian.", "The line at 51 cm⁻¹ is 83% as strong as the strongest, so a small error could make them change places.", "In the vibration at 189 cm⁻¹, with the largest move of an atom taken as 0.1 Å, the first-order changes of length include −0.03 to +0.08 Å for Cd–S (2.53 Å long) and −0.05 to +0.11 Å for Hg–S (2.55 to 2.56 Å long).", "For the three strongest lines above 50 cm⁻¹ by the unsettled areas, the sites with at least 15% of the kinetic energy are: S2 (72%) in the A1 line at 189 cm⁻¹; Cd (68%) and Hg (21%) in the A1 line at 51 cm⁻¹; S2 (67%) and S1 (15%) in the B2 line at 197 cm⁻¹. An element's sites are numbered in the structure's order.", "With a least direct gap of only 0.41 eV in r²SCAN+rVV10, the Raman strengths are rough, and in our test a gap of 1.2 eV gave ZnO the wrong strongest line. They grow fast as a gap narrows, so any error in the gap shows in them, and a laser of 2.33 eV that is near the real gap, or above it, gives other strengths, by resonance.", "The remaining notes are on the crystal's structure and ground state.", "In r²SCAN+rVV10, a gap as narrow as this crystal's is often half the real one, or less."]}, "run_times": {"this_property": ["r²SCAN+rVV10 finite-difference Γ-point phonons with their ground state (12 atoms, 120 k-points): 3.4 min on 16 vCPUs (AMD EPYC).", "r²SCAN DFPT permittivity and Born charges with their ground state (12 atoms, 120 k-points, further k-points of its own for the field's response): 2.3 min on 16 vCPUs (AMD EPYC).", "r²SCAN DFPT Raman tensors and χ⁽²⁾ with their ground state (12 atoms, 4×4×4 k-mesh, 392-point k-mesh for the density and further k-points of its own for the field's response): 23 min on 16 vCPUs (AMD EPYC).", "Together these used 7.5 vCPU-hours."]}}